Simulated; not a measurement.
{"formula": "Hf6MnCo5", "space_group": "Cmmm", "property": "magnetic ground state among collinear orders", "method": {"name": "r²SCAN", "program": "dft", "known_error": "On metals of V to Ni other than oxides and halides in our tests, it told rightly whether a magnet has a net moment or is an antiferromagnet in 82 of 96, made strong magnets' net moments 14% too large on average, and gave moments to 13 of 22 that have no magnetic order. Its competing phases and elements may have used any of our builds. Put on one zero, their energies agreed within 0.13 meV per atom in nine of ten, but about one magnetic run in fifty ended in another state."}, "notes": ["The moments are spins alone, and a site's is that within a sphere whose radius is about 0.4 of its atom's shortest bond.", "A label such as Hf1 counts that element's sites, in the structure's order.", "The values with spin–orbit coupling rest on a further run, with no atom moved and the spins started along c. All the others leave it out.", "The polarisation is averaged over about 0.1 eV.", "Moments that are too large can reverse the polarisation's sign, as they do in iron.", "r²SCAN puts the magnetic metals Cr, Fe and Co too low in energy beside many of their compounds, so one that has been made can seem unstable, most of all where that element is among its competing phases.", "In our tests r²SCAN made most magnetic metals' net moments too large, a few by over half. A weak moment can be several times too large, and even a large one may not be real."], "caution": "Some of these results are doubtful; see the notes after them.", "structure": {"cell": {"a": 4.478, "b": 13.427, "c": 6.306}, "sites": [["Hf", "4k", 0, 0, 0.2467], ["Hf", "8n", 0, 0.3346, 0.2482], ["Mn", "2b", 0.5, 0, 0], ["Co", "2c", 0.5, 0, 0.5], ["Co", "4i", 0, 0.1663, 0], ["Co", "4j", 0, 0.1667, 0.5]], "relaxed_in": "r²SCAN", "starting_structure": "a calculated one from the Alexandria database"}, "values": {"magnetic_order": "ferromagnetic", "kind_of_order_is_decided_in_this_method": true, "net_moment_μB_per_formula_unit": 4.21, "magnetisation_T": 0.26, "site_moments_μB": {"Hf1": -0.17, "Hf2": -0.18, "Mn": 0.26, "Co1": 1.31, "Co2": 1.36, "Co3": 1.35}, "spin_polarisation_at_fermi_level_percent": 72, "with_spin_orbit": {"sizes_of_spin_moments_μB": {"Hf": 0.17, "Mn": 0.29, "Co": 1.34}, "net_spin_moment_μB_per_formula_unit": 4.3}, "without_it_on_the_same_k_points": {"sizes_of_spin_moments_μB": {"Hf": 0.18, "Mn": 0.27, "Co": 1.34}, "net_spin_moment_μB_per_formula_unit": 4.16}, "list_of_orders": [{"order": "parallel spins", "energy_meV_per_magnetic_atom": 0}, {"order": "spins opposed in half of the Co1–Mn pairs at 3.15 Å, half of the Co2–Co3 pairs at 3.15 Å, none of the Co2–Mn pairs at 3.16 Å and none of the Co3–Co3 pairs at 3.16 Å", "energy_meV_per_magnetic_atom": 42}, {"order": "spins opposed in none of the Co1–Mn pairs at 3.15 Å, none of the Co2–Co3 pairs at 3.15 Å, none of the Co2–Mn pairs at 3.16 Å and all of the Co3–Co3 pairs at 3.16 Å", "energy_meV_per_magnetic_atom": 62}, {"order": "spins opposed in all of the Co1–Mn pairs at 3.15 Å, all of the Co2–Co3 pairs at 3.15 Å, none of the Co2–Mn pairs at 3.16 Å and none of the Co3–Co3 pairs at 3.16 Å (0.5 μB on Mn)", "energy_meV_per_magnetic_atom": 65}]}, "ground_state": {"method": "r²SCAN", "program": "dft", "energy_above_hull_meV_per_atom": 28}, "notes_on_the_results": {"notes": ["By their coarse meshes of k-points, the list's energies can be several meV off.", "This is the lowest state found from 34 collinear starts. The list's distances and energies, per Co, are from rougher runs with fewer k-points, on the structure relaxed from parallel spins. With the two compared states relaxed and with the full k-points, the best other state lies 38 meV per Co higher. The list leaves out further states, from +70 up."]}}